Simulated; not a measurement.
{"step": "SiBrCl3* → SiBrCl2* + Cl*", "face": "C54-TiSi₂(131)", "about": "Part of a network of reactions for the thermal atomic layer deposition of TiSi2 on itself. The slab was cut from the crystal at rev-vdW-DF2's lattice (a = 4.805, b = 8.267, c = 8.541 Å), and is 7.5 Å thick, with its lowest 50% of atoms held and Si and Ti outermost. In rev-vdW-DF2 its surface energy is 10% above that of the lowest face that was tried, (111), at chemical potentials midway between those of the film's equilibria with its two neighbouring solids. In rev-vdW-DF2's tests of this slab with Cl, CO and an adatom, a finer k-mesh than the energies' moved an energy of adsorption by up to 0.01 eV (0.8%), a wider cell (where the site was the same) by 0.008 eV (0.5%), and more held layers by 0.01 eV (0.7%), where the percentages are of those energies' mean size. By rev-vdW-DF2's static energies this ending would take up more Si even at the film's Si-poor limit, so a lone fragment here binds to a face that would probably be partly covered. The film is taken to be this form of the crystal, though it may grow in another, or be amorphous.", "method": "Plane-wave PAW DFT in our DFT code. rev-vdW-DF2 made the structures and vibrations, from starts that learned potentials proposed, and r²SCAN+rVV10, optB88-vdW and RPBE are single points on those structures. optB88-vdW is close kin to rev-vdW-DF2, so their agreement shows little, and RPBE has no dispersion, so it binds large fragments too weakly. A star marks what is adsorbed. Each fragment is alone in its cell on a clean face, where a film that grows is crowded and rough. Energies are electronic, with no zero-point energy unless they say so. The slab is Ti24Si48, with its lowest 36 atoms held, in a cell of 1.11 nm² by 25 Å, with a dipole correction. Its k-mesh is 2×2 shifted for structures and 3×3 shifted for energies, which are extrapolated from a Gaussian smearing of 0.2 eV. Each energy had a search for lower electronic states. rev-vdW-DF2's also tested for a magnet, and the other methods have spin only where it found one. Wavenumbers are with the slab held still, so by the reduced mass the stretch of a bond to one of its atoms is too low, by up to about half where that atom is much the lighter. Reactants and products are each at their lowest found, and apart, from runs that aren't among those timed here. For a metal complex that any cycle doses, a whole silane, H2, O2, O3 and N2O, that is only among the forms in which it lands from the gas. Free molecules and solids were relaxed in rev-vdW-DF2 too, in cells and meshes of their own, and each method has one cutoff for them and the slab. Atoms count as bonded within 1.22 times the sum of their covalent radii plus 0.1 Å, and hollows of different stacking aren't told apart.", "search": "The learned potential PET-MAD began 18 scans and 40 guesses with the bonds half made, and refined the lowest, which it also tried at 24 other places. Another learned potential climbed from 32 copies of the lowest tops. DFT tried 3 of the lowest paths, and a lower one may exist. Moves between sites and conformers are taken to be faster than the step. One calculator jumped between all these structures, which is the likely cause of any warning on its trajectory's energy.", "known_errors": ["Against 15 barriers of small molecules on Ru, Rh, Ir and NiAl, derived from measurements (three are those of functionals that match molecular beams, one of them RPBE), the mean absolute error was 0.41 eV (46% of the mean size) in rev-vdW-DF2, 0.50 (55%) in r²SCAN+rVV10, 0.35 (39%) in optB88-vdW and 0.16 (18%) in RPBE. On average rev-vdW-DF2 put the 7 from the gas 0.56 eV (77%) too low, the 5 splittings on the surface 0.29 eV (31%) too low and the 3 recombinations 0.28 eV (22%) too high. In rev-vdW-DF2, 29 differences between them of over 0.2 eV (0.87 on average) were 58% off, and 86% had the right sign. So rev-vdW-DF2 missed our pass mark (0.2 eV and 25%, with differences under 50% off and 85% right in sign). RPBE met it. Trends between faces are barely tested. No measured case had a halogen, a precursor or a large ligand, or was on Mo or a silicide.", "A random 162 steps were searched again on PET-MAD alone, about three times as hard and from another seed. In rev-vdW-DF2 its top was over 0.1 eV lower (about 14% of a typical barrier) in 24, and that much higher in 11. Only 10 of the lower ones were converged saddles that lead to the products, and those were at most 0.5 eV lower.", "As a test of the program alone, VASP made r²SCAN+rVV10 single points on the same structures for 1099 steps of smaller fragments without spin. Its barriers differed from our DFT code's by a mean 0.004 eV (0.6% of their mean size), and by at most 0.03."], "outcome": "The top is a saddle that was converged on DFT's forces, with a negative curvature along its mode. DFT relaxations from its two sides gave the structures before and after it. Those could stop at 0.05 eV/Å, so either may be a shelf and no true minimum.", "top_above_the_reactants_eV": {"rev-vdW-DF2": 0.03, "r²SCAN+rVV10": 0.13, "optB88-vdW": 0.02, "RPBE": 0.03, "range": "0.11 eV, of values near zero (0.11 eV without RPBE)"}, "top_above_the_free_molecule_eV": {"rev-vdW-DF2": -0.9, "r²SCAN+rVV10": -0.79, "optB88-vdW": -1.01, "RPBE": 0.16, "range": "1.17 eV, 164% of their mean size (0.22 eV without RPBE)", "signs": "differ, but only by RPBE's"}, "reaction_energy_eV": {"rev-vdW-DF2": -2.59, "r²SCAN+rVV10": -2.52, "optB88-vdW": -2.56, "RPBE": -2.32, "range": "0.27 eV, 11% of their mean size (0.07 eV without RPBE)", "signs": "agree"}, "rates": {"about": "By transition-state theory, at kT/h over the highest in free energy of the top and the two sides, with no tunnelling, diffusion or count of equivalent paths. Where two fragments meet, a constant is per site, and is to be multiplied by both coverages. The adsorbate's atoms vibrate harmonically on a rigid slab, with imaginary modes and those under 50 cm⁻¹ raised to that, which understates the entropy of what is loosely bound.", "°C": [200, 300, 400], "forward": {"rev-vdW-DF2_zero_point_change_to_the_top_eV": -0.02, "rev-vdW-DF2_prefactor_over_the_top_at_300_°C_per_s": "4.8e+12", "log10_rate_constant_per_s": {"rev-vdW-DF2": [12.5, 12.6, 12.6], "r²SCAN+rVV10": [11.5, 11.7, 11.9], "optB88-vdW": [12.7, 12.7, 12.7], "RPBE": [12.6, 12.6, 12.6], "range": [1.2, 1.0, 0.8], "range_without_RPBE": [1.2, 1.0, 0.8]}}, "backward": {"rev-vdW-DF2_zero_point_change_to_the_top_eV": 0.01, "rev-vdW-DF2_prefactor_over_the_top_at_300_°C_per_s": "4.6e+12", "log10_rate_constant_per_s": {"rev-vdW-DF2": [-15.4, -10.5, -7.0], "r²SCAN+rVV10": [-15.7, -10.7, -7.2], "optB88-vdW": [-14.9, -10.1, -6.7], "RPBE": [-12.4, -8.1, -5.0], "range": [3.3, 2.6, 2.2], "range_without_RPBE": [0.8, 0.6, 0.5]}}, "from_the_gas": {"about": "Of an ideal gas that is trapped at every collision, and then either leaves or takes this step, on 15 sites a nm².", "collisions_per_site_and_s_at_10_Pa": [5500.0, 5000.0, 4600.0], "log10_chance_per_collision": {"rev-vdW-DF2": [0.0, 0.0, 0.0], "r²SCAN+rVV10": [0.0, 0.0, 0.0], "optB88-vdW": [0.0, 0.0, 0.0], "RPBE": [-5.7, -5.3, -4.9], "range": [5.7, 5.3, 4.9], "range_without_RPBE": [0.0, 0.0, 0.0]}}}, "in_rev-vdW-DF2": {"apart": {"SiBrCl3*": "Cl to 1 Ti; Br to 1 Ti", "Cl*": "Cl to 1 Ti", "SiBrCl2*": "Si to 1 Si and 2 Ti; Cl to 1 Ti; Br to 1 Ti"}, "along_the_path": {"before": {"eV_against_the_top_on_the_structures_mesh": -0.01, "parting_Si2–Cl4_Å": 2.11, "bonded": "Cl to 1 Ti; Br to 1 Ti"}, "top": {"eV_against_the_top_on_the_structures_mesh": 0.0, "parting_Si2–Cl4_Å": 2.18, "bonded": "Cl to 1 Ti; Br to 1 Ti"}, "after": {"eV_against_the_top_on_the_structures_mesh": -1.44, "parting_Si2–Cl4_Å": 3.79, "bonded": "Si to 1 Ti; Cl to 1 Ti; Br to 1 Ti"}}, "at_the_top": {"bonds_to_the_slab_Å": {"Cl4–Ti(s)": [2.54], "Br5–Ti(s)": [2.65]}, "own_bonds_Å": {"Cl1–Si2": 2.06, "Si2–Cl3": 2.05, "Si2–Cl4": 2.18, "Si2–Br5": 2.4}, "bader_charge_e": -0.35, "bader_charges_e": {"Cl1": -0.7, "Si2": 2.32, "Cl3": -0.71, "Cl4": -0.72, "Br5": -0.54}, "work_function_eV": {"clean": 4.38, "with_it": 4.3}, "d_band_centre_of_the_bonded_atoms_when_clean_eV": 0.95, "largest_move_of_a_slab_atom_Å": 0.08, "wavenumbers_cm-1": "61i 23 29 35 49 71 86 94 116 142 177 198 369 495 559", "structure_Å": "Cl1 0.00 0.00 5.38; Si2 -0.31 0.52 3.41; Cl3 -1.72 2.00 3.29; Cl4 -1.11 -1.29 2.50; Br5 1.84 1.22 2.61; Ti(s) -1.50 -1.56 0.00; Ti(s) 2.10 1.66 0.00"}}, "notes": ["SiBrCl3* is taken as it lands from the gas, with no full bond from its Si to the slab. A form with one may be much lower, and may be the one in which it lands on another face.", "In RPBE the reactant lies above the free molecule at this structure, so that method's rates here mean little."], "run_times": ["a search for a fragment's poses with the learned potential PET-MAD (77 atoms): 735 s on 16 vCPUs (Intel Xeon).", "a search for a step's saddles with the learned potential PET-MAD (77 atoms): 1,758 s on 16 vCPUs (Intel Xeon).", "rev-vdW-DF2 search for a saddle and its ends in our DFT code, with the learned potential PET-MAD choosing the steps, 2 runs (77 atoms): 289 to 2,794 s each on 16 vCPUs (AMD EPYC, Intel Xeon).", "rev-vdW-DF2 relaxation of a slab in our DFT code (72 atoms): 31 s on 16 vCPUs (AMD EPYC).", "rev-vdW-DF2 single point on a slab in our DFT code, with a search for lower electronic states, 3 runs (72 to 77 atoms): 14 to 344 s each on 16 vCPUs (AMD EPYC).", "r²SCAN+rVV10 single point on a slab in our DFT code, with a search for lower electronic states, 2 runs (72 to 77 atoms): 104 s each on 16 vCPUs (AMD EPYC).", "optB88-vdW single point on a slab in our DFT code, with a search for lower electronic states, 2 runs (72 to 77 atoms): 31 to 82 s each on 16 vCPUs (AMD EPYC, Intel Xeon).", "RPBE single point on a slab in our DFT code, with a search for lower electronic states, 2 runs (72 to 77 atoms): 40 s each on 16 vCPUs (Intel Xeon).", "searches for saddles and their ends with a learned potential, and not DFT (77 atoms): 34 s on one shared H100.", "rev-vdW-DF2 force constants of an adsorbate by finite differences in our DFT code (77 atoms): 341 s on 16 vCPUs (Intel Xeon)."]}